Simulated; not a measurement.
{"step": "Co(tmeda)* → Co* + tmeda*", "abbreviations": {"tmeda": "tetramethylethylenediamine, C6H16N2"}, "face": "CoSi₂(111)", "about": "Part of a network of reactions for the thermal atomic layer deposition of CoSi2 on itself. The slab was cut from the crystal at rev-vdW-DF2's lattice (a = 5.349 Å), and is 10.7 Å thick, with its lowest 50% of atoms held and Si outermost. In rev-vdW-DF2 it had the lowest surface energy of 18 endings of 9 low-index faces that aren't polar, each in its smallest cell, at chemical potentials midway between those of the film's equilibria with its two neighbouring solids. In rev-vdW-DF2's tests of this slab with Cl, CO and an adatom, a finer k-mesh than the energies' moved an energy of adsorption by up to 0.02 eV (1.6%), a wider cell (where the site was the same) by 0.01 eV (1.2%), and more held layers by 0.09 eV (7.5%), where the percentages are of those energies' mean size.", "method": "Plane-wave PAW DFT in our DFT code. rev-vdW-DF2 made the structures and vibrations, from starts that learned potentials proposed, and r²SCAN+rVV10, optB88-vdW and RPBE are single points on those structures. optB88-vdW is close kin to rev-vdW-DF2, so their agreement shows little, and RPBE has no dispersion, so it binds large fragments too weakly. A star marks what is adsorbed. Each fragment is alone in its cell on a clean face, where a film that grows is crowded and rough. Energies are electronic, with no zero-point energy unless they say so. The slab is Co36Si72, with its lowest 54 atoms held, in a cell of 1.12 nm² by 30 Å, with a dipole correction. Its k-mesh is 2×2 shifted for structures and 3×3 shifted for energies, which are extrapolated from a Gaussian smearing of 0.2 eV. Each energy had a search for lower electronic states. rev-vdW-DF2's also tested for a magnet, and the other methods have spin only where it found one. Wavenumbers are with the slab held still, so by the reduced mass the stretch of a bond to one of its atoms is too low, by up to about half where that atom is much the lighter. Reactants and products are each at their lowest found, and apart, from runs that aren't among those timed here. Atoms count as bonded within 1.22 times the sum of their covalent radii plus 0.1 Å, and hollows of different stacking aren't told apart.", "search": "The learned potential PET-MAD began 32 scans, and refined the lowest, which it also tried at 24 other places. Another learned potential climbed from 32 copies of the lowest tops. DFT tried 2 of the lowest paths, and a lower one may exist. Moves between sites and conformers are taken to be faster than the step. One calculator jumped between all these structures, which is the likely cause of any warning on its trajectory's energy.", "known_errors": ["Against 15 barriers of small molecules on Ru, Rh, Ir and NiAl, derived from measurements (three are those of functionals that match molecular beams, one of them RPBE), the mean absolute error was 0.41 eV (46% of the mean size) in rev-vdW-DF2, 0.50 (55%) in r²SCAN+rVV10, 0.35 (39%) in optB88-vdW and 0.16 (18%) in RPBE. On average rev-vdW-DF2 put the 7 from the gas 0.56 eV (77%) too low, the 5 splittings on the surface 0.29 eV (31%) too low and the 3 recombinations 0.28 eV (22%) too high. In rev-vdW-DF2, 29 differences between them of over 0.2 eV (0.87 on average) were 58% off, and 86% had the right sign. So rev-vdW-DF2 missed our pass mark (0.2 eV and 25%, with differences under 50% off and 85% right in sign). RPBE met it. Trends between faces are barely tested. No measured case had a halogen, a precursor or a large ligand, or was on Mo or a silicide.", "In all 26 whole reactions that were checked against tabulated enthalpies (of metal halides, carbonyls and RuO₄), all four methods put the way from the gaseous precursor to the film too far uphill, by a mean 1.6 to 1.9 eV a molecule (47% to 57% of the mean size). Their spread doesn't show this error, and how it's shared among the steps is unknown.", "A random 162 steps were searched again on PET-MAD alone, about three times as hard and from another seed. In rev-vdW-DF2 its top was over 0.1 eV lower (about 14% of a typical barrier) in 24, and that much higher in 11. Only 10 of the lower ones were converged saddles that lead to the products, and those were at most 0.5 eV lower.", "As a test of the program alone, VASP made r²SCAN+rVV10 single points on the same structures for 1099 steps of smaller fragments without spin. Its barriers differed from our DFT code's by a mean 0.004 eV (0.6% of their mean size), and by at most 0.03."], "outcome": "The top is a saddle that was converged on DFT's forces, with a negative curvature along its mode. DFT relaxations from its two sides gave the structures before and after it. Those could stop at 0.05 eV/Å, so either may be a shelf and no true minimum.", "top_above_the_reactants_eV": {"rev-vdW-DF2": 0.61, "r²SCAN+rVV10": 0.47, "optB88-vdW": 0.6, "RPBE": 0.51, "range": "0.14 eV, 26% of their mean size (0.14 eV without RPBE)"}, "reaction_energy_eV": {"rev-vdW-DF2": 0.13, "r²SCAN+rVV10": -0.07, "optB88-vdW": 0.16, "RPBE": 0.24, "range": "0.31 eV, 207% of their mean size (0.23 eV without RPBE)", "signs": "differ"}, "rates": {"about": "By transition-state theory, at kT/h over the highest in free energy of the top and the two sides, with no tunnelling, diffusion or count of equivalent paths. Where two fragments meet, a constant is per site, and is to be multiplied by both coverages. The adsorbate's atoms vibrate harmonically on a rigid slab, with imaginary modes and those under 50 cm⁻¹ raised to that, which understates the entropy of what is loosely bound.", "°C": [200, 300, 400], "forward": {"rev-vdW-DF2_zero_point_change_to_the_top_eV": -0.03, "rev-vdW-DF2_prefactor_over_the_top_at_300_°C_per_s": "6.7e+12", "log10_rate_constant_per_s": {"rev-vdW-DF2": [6.6, 7.7, 8.5], "r²SCAN+rVV10": [8.1, 9.0, 9.6], "optB88-vdW": [6.7, 7.8, 8.6], "RPBE": [7.7, 8.6, 9.3], "range": [1.5, 1.3, 1.1], "range_without_RPBE": [1.5, 1.3, 1.1]}}, "backward": {"rev-vdW-DF2_zero_point_change_to_the_top_eV": -0.04, "rev-vdW-DF2_prefactor_over_the_top_at_300_°C_per_s": "1.1e+13", "log10_rate_constant_per_s": {"rev-vdW-DF2": [8.3, 9.1, 9.7], "r²SCAN+rVV10": [7.7, 8.6, 9.3], "optB88-vdW": [8.7, 9.5, 10.0], "RPBE": [10.5, 11.0, 11.3], "range": [2.8, 2.4, 2.0], "range_without_RPBE": [1.0, 0.9, 0.7]}}}, "in_rev-vdW-DF2": {"apart": {"Co(tmeda)*": "Co to 3 Co and 4 Si; N to 1 Si", "Co*": "Co to 3 Co and 4 Si", "tmeda*": "N to 1 Si (×2)"}, "along_the_path": {"before": {"eV_against_the_top_on_the_structures_mesh": -0.61, "parting_Co1–N17_Å": 2.09, "bonded": "Co to 3 Co and 4 Si; N to 1 Si"}, "top": {"eV_against_the_top_on_the_structures_mesh": 0.0, "parting_Co1–N17_Å": 2.97, "bonded": "Co to 3 Co and 4 Si; N to 1 Si"}, "after": {"eV_against_the_top_on_the_structures_mesh": -0.23, "parting_Co1–N17_Å": 3.34, "bonded": "Co to 3 Co and 4 Si; N to 1 Si (×2)"}}, "at_the_top": {"bonds_to_the_slab_Å": {"Co1–Si(s)": [2.2, 2.28, 2.29, 2.31], "Co1–Co(s)": [2.49, 2.53, 2.56], "N6–Si(s)": [2.16]}, "own_bonds_Å": {"C2–N6": 1.48, "N6–C7": 1.48, "N6–C11": 1.51, "C11–C14": 1.53, "C14–N17": 1.46, "N17–C18": 1.46, "N17–C22": 1.46}, "bader_charge_e": -0.22, "bader_charges_e": {"Co1": -0.23, "C2": 0.28, "N6": -1.05, "C7": 0.28, "C11": 0.26, "C14": 0.33, "N17": -0.95, "C18": 0.32, "C22": 0.32}, "work_function_eV": {"clean": 5.15, "with_it": 3.52}, "d_band_centre_of_the_bonded_atoms_when_clean_eV": -1.26, "moment_of_the_cell_μB": 0.87, "largest_move_of_a_slab_atom_Å": 0.17, "wavenumbers_cm-1": "60i 65 76 86 88 129 133 186 197 206 208 209 227 254 277 287 308 326 345 360 438 450 486 490 752 792 850 960 999 1011 1029 1044 1056 1072 1084 1132 1144 1156 1185 1215 1252 1259 1301 1336 1376 1386 1392 1407 1413 1418 1419 1426 1431 1435 1438 1445 1447 1453 1460 2797 2820 2830 2914 2922 2929 2952 2964 2981 2981 2994 3010 3013 3024 3037 3039", "structure_Å": "Co1 0.00 0.00 0.63; C2 4.78 -3.30 2.67; H3 4.90 -3.28 3.77; H4 5.75 -3.13 2.18; H5 4.39 -4.28 2.36; N6 3.82 -2.25 2.25; C7 4.32 -0.94 2.76; H8 3.78 -0.11 2.30; H9 4.24 -0.90 3.86; H10 5.38 -0.85 2.47; C11 2.44 -2.62 2.74; H12 1.92 -3.09 1.89; H13 2.56 -3.40 3.51; C14 1.60 -1.47 3.29; H15 1.81 -1.34 4.38; H16 1.85 -0.53 2.79; N17 0.17 -1.67 3.07; C18 -0.61 -0.57 3.64; H19 -1.66 -0.67 3.34; H20 -0.55 -0.57 4.75; H21 -0.22 0.39 3.27; C22 -0.35 -2.96 3.54; H23 -1.41 -3.03 3.29; H24 -0.24 -3.07 4.64; H25 0.17 -3.79 3.04; Si(s) 0.01 -0.04 -1.57; Co(s) 1.90 -1.11 -0.67; Co(s) 0.01 2.14 -0.64; Co(s) -1.88 -1.11 -0.66; Si(s) 0.00 -2.24 0.08; Si(s) -1.94 1.09 0.16; Si(s) 1.95 1.09 0.15; Si(s) 3.80 -2.20 0.10"}}, "run_times": ["a search for a fragment's poses with the learned potential PET-MAD (133 atoms): 1,044 s on 16 vCPUs (AMD EPYC).", "a search for a step's saddles with the learned potential PET-MAD (133 atoms): 2,378 s on 16 vCPUs (AMD EPYC).", "rev-vdW-DF2 search for a saddle and its ends in our DFT code, with the learned potential PET-MAD choosing the steps (133 atoms): 1,891 s on 16 vCPUs (AMD EPYC).", "rev-vdW-DF2 relaxation of a slab in our DFT code (108 atoms): 32 s on 16 vCPUs (AMD EPYC).", "rev-vdW-DF2 single point on a slab in our DFT code, with a search for lower electronic states, 2 runs (108 atoms): 27 to 418 s each on 16 vCPUs (AMD EPYC).", "r²SCAN+rVV10 single point on a slab in our DFT code, with a search for lower electronic states (108 atoms): 159 s on 16 vCPUs (AMD EPYC).", "optB88-vdW single point on a slab in our DFT code, with a search for lower electronic states (108 atoms): 43 s on 16 vCPUs (AMD EPYC).", "RPBE single point on a slab in our DFT code, with a search for lower electronic states (108 atoms): 38 s on 16 vCPUs (AMD EPYC).", "searches for saddles and their ends with a learned potential, and not DFT (133 atoms): 29 s on one shared H100.", "rev-vdW-DF2 single point on a slab in our DFT code, with a search for lower electronic states (133 atoms): 425 s on 32 vCPUs (Intel Xeon).", "r²SCAN+rVV10 single point on a slab in our DFT code, with a search for lower electronic states (133 atoms): 493 s on 32 vCPUs (Intel Xeon).", "optB88-vdW single point on a slab in our DFT code, with a search for lower electronic states (133 atoms): 506 s on 32 vCPUs (Intel Xeon).", "RPBE single point on a slab in our DFT code, with a search for lower electronic states (133 atoms): 274 s on 32 vCPUs (Intel Xeon).", "rev-vdW-DF2 force constants of an adsorbate by finite differences in our DFT code, 5 runs (133 atoms): 833 to 2,181 s each on 16 vCPUs (AMD EPYC, Intel Xeon)."]}